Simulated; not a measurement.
{"formula": "Ti3Te2", "space_group": "I4/mmm", "property": "plasma frequency and Fermi velocity", "method": {"name": "r²SCAN+rVV10", "program": "The DFT code and BoltzTraP2 26.3.1", "known_error": "In our tests on 28 metals, its plasma frequencies missed the measured ones by 13% in the median and were mostly too high, most of all in the magnets Fe and FeSn, at 1.7 and 2.6 times the measured."}, "notes": ["BoltzTraP2 interpolated the bands from 1120 irreducible k-points. The sums over the Fermi surface are at 300 K, without spin–orbit coupling. The plasma frequency is Drude's, unscreened. All electrons are taken to have one mean free path λ, which isn't calculated. Correlations that make electrons heavier are left out.", "These are the figures of the magnetic order that is given, and can change much with that order."], "caution": "The crystal's structure or ground state is in some doubt; see the notes after the results.", "values": {"plasma_frequency_eV": 1.93, "rms_fermi_velocity_1e5_m_per_s": 2.16, "resistivity_times_mean_free_path_1e-16_ohm_m2": 31.6, "lowest_plasma_frequency_eV": 0.93, "highest_plasma_frequency_eV": 2.27, "resistivity_times_mean_free_path_along_best_axis_1e-16_ohm_m2": 23.4, "resistivity_times_mean_free_path_along_worst_axis_1e-16_ohm_m2": 107}, "structure": {"cell": {"a": 3.524, "c": 17.754}, "sites": [["Ti", "2a", 0, 0, 0], ["Ti", "4e", 0, 0, 0.4141], ["Te", "4e", 0, 0, 0.1597]], "relaxed_in": "r²SCAN+rVV10", "starting_structure": "a calculated one from the Alexandria database"}, "ground_state": {"method": "r²SCAN+rVV10", "program": "dft", "energy_above_hull_meV_per_atom": 75, "magnetic_order": "antiferromagnetic"}, "notes_on_the_results": {"notes": ["The plasma frequency is 2.27 eV in the ab plane and 0.93 along c, with a root mean square of 1.93. On their own k-mesh, these sums have 0.67 states per eV and atom at the Fermi level.", "The resistivity times λ is 23.4 × 10⁻¹⁶ Ω m² in the ab plane and 107 along c, with a harmonic mean of 31.6.", "The remaining notes are on the crystal's structure and ground state.", "Only some starts reach its moments, and DFT often gives such a metal moments that the real one lacks, so this one's may not be real."]}, "run_times": {"this_property": ["r²SCAN+rVV10 single point with band energies, 8 runs (10 atoms, 400 k-points, spin-polarised): from 27 s (bands at 68 k-points) to 42 s (bands at 560 k-points) on 16 vCPUs (AMD EPYC), summing to 4.7 min.", "BoltzTraP2, band interpolation and Boltzmann transport, 4 runs (10 atoms, 10 bands): from 3 s (68 irreducible k-points) to 7 s (1,120 irreducible k-points) on 4 vCPUs (Intel Xeon), summing to 17 s.", "Together these used 77 vCPU-minutes."]}}